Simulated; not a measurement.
{"series": "MoOF4* → MoOF3* + F*, on the clean faces of conductors", "what_changes": "the face", "about": "These values are gathered from the members' own records, and the series may have further members that aren't given here. A pair of members is compared in the methods that have both. The methods disagree on it if two put it in opposite orders, each by more than any stated margin, and it's otherwise too close to tell if one is within that margin. Signs are counted likewise. A percentage is null where the mean size is within the margin. Agreement between methods doesn't show that they're right.", "quantities": [{"quantity": "the reaction's energy, in eV", "methods_and_checks": ["Plane-wave PAW DFT. rev-vdW-DF2 made the structures and vibrations, from starts that learned potentials proposed, and r²SCAN+rVV10, optB88-vdW and RPBE are single points on those structures. optB88-vdW is close kin to rev-vdW-DF2, so their agreement shows little, and RPBE has no dispersion, so it binds large fragments too weakly. A star marks what is adsorbed. Each fragment is alone in its cell on a clean face, where a film that grows is crowded and rough. Energies are electronic, with no zero-point energy unless they say so. Against 9 binding energies of H, O and small molecules on Ru, Rh and Ir, derived from measurements, the mean absolute error was 0.33 eV (29% of the mean size) in rev-vdW-DF2, 0.49 (43%) in r²SCAN+rVV10, 0.33 (29%) in optB88-vdW and 0.29 (25%) in RPBE. In rev-vdW-DF2, all of them were too strong. RPBE's error is mostly that of NH₃ and two alkanes, which it binds too weakly or not at all. In rev-vdW-DF2, 7 differences between them of over 0.2 eV (0.61 on average) were 25% off, and 100% had the right sign. So rev-vdW-DF2 missed our pass mark (0.2 eV and 25%, with differences under 50% off and 85% right in sign). Trends between faces are barely tested. No measured case had a halogen, a precursor or a large ligand, or was on Mo or a compound. In all 26 whole reactions that were checked against tabulated enthalpies (of metal halides, carbonyls and RuO₄), all four methods put the way from the gaseous precursor to the film too far uphill, by a mean 1.6 to 1.9 eV a molecule (47% to 57% of the mean size). Their spread doesn't show this error, and how it's shared among the steps is unknown."], "members": [{"member": "Mo(110)", "rev-vdW-DF2": -0.59, "r²SCAN+rVV10": -0.57, "optB88-vdW": -0.61, "RPBE": -0.79}, {"member": "Mo(111)", "rev-vdW-DF2": -1.12, "r²SCAN+rVV10": -1.11, "optB88-vdW": -1.12, "RPBE": -1.23}, {"member": "Mo(321)", "rev-vdW-DF2": -1.5, "r²SCAN+rVV10": -1.63, "optB88-vdW": -1.51, "RPBE": -1.45}], "agreement": {"margin": 0.05, "all methods but RPBE": {"on_each_member's_sign": {"agree": 3, "disagree": 0}, "on_each_pair's_order": {"agree": 3, "disagree": 0}}, "all methods": {"on_each_member's_sign": {"agree": 3, "disagree": 0}, "on_each_pair's_order": {"agree": 3, "disagree": 0}}, "r²SCAN+rVV10 against rev-vdW-DF2": {"on_each_member's_sign": {"agree": 3, "disagree": 0}, "on_each_pair's_order": {"agree": 3, "disagree": 0}, "mean_difference": -0.0333, "mean_absolute_difference_as_percent_of_the_mean_size": 5.0, "mean_absolute_difference_in_changes_between_members_as_percent_of_their_mean_size": 16.5}, "optB88-vdW against rev-vdW-DF2": {"on_each_member's_sign": {"agree": 3, "disagree": 0}, "on_each_pair's_order": {"agree": 3, "disagree": 0}, "mean_difference": -0.01, "mean_absolute_difference_as_percent_of_the_mean_size": 0.9, "mean_absolute_difference_in_changes_between_members_as_percent_of_their_mean_size": 2.2}, "RPBE against rev-vdW-DF2": {"on_each_member's_sign": {"agree": 3, "disagree": 0}, "on_each_pair's_order": {"agree": 3, "disagree": 0}, "mean_difference": -0.0867, "mean_absolute_difference_as_percent_of_the_mean_size": 11.2, "mean_absolute_difference_in_changes_between_members_as_percent_of_their_mean_size": 27.5}}}, {"quantity": "the barrier, as the rise from the reactants to the highest of them, the top and the products, in eV", "methods_and_checks": ["Plane-wave PAW DFT. rev-vdW-DF2 made the structures and vibrations, from starts that learned potentials proposed, and r²SCAN+rVV10, optB88-vdW and RPBE are single points on those structures. optB88-vdW is close kin to rev-vdW-DF2, so their agreement shows little, and RPBE has no dispersion, so it binds large fragments too weakly. A star marks what is adsorbed. Each fragment is alone in its cell on a clean face, where a film that grows is crowded and rough. Energies are electronic, with no zero-point energy unless they say so. Against 15 barriers of small molecules on Ru, Rh, Ir and NiAl, derived from measurements (three are those of functionals that match molecular beams, one of them RPBE), the mean absolute error was 0.41 eV (46% of the mean size) in rev-vdW-DF2, 0.50 (55%) in r²SCAN+rVV10, 0.35 (39%) in optB88-vdW and 0.16 (18%) in RPBE. On average rev-vdW-DF2 put the 7 from the gas 0.56 eV (77%) too low, the 5 splittings on the surface 0.29 eV (31%) too low and the 3 recombinations 0.28 eV (22%) too high. In rev-vdW-DF2, 29 differences between them of over 0.2 eV (0.87 on average) were 58% off, and 86% had the right sign. So rev-vdW-DF2 missed our pass mark (0.2 eV and 25%, with differences under 50% off and 85% right in sign). RPBE met it. Trends between faces are barely tested. No measured case had a halogen, a precursor or a large ligand, or was on Mo or a silicide. In all 26 whole reactions that were checked against tabulated enthalpies (of metal halides, carbonyls and RuO₄), all four methods put the way from the gaseous precursor to the film too far uphill, by a mean 1.6 to 1.9 eV a molecule (47% to 57% of the mean size). Their spread doesn't show this error, and how it's shared among the steps is unknown."], "members": [{"member": "Mo(110)", "note": "On PET-MAD the molecule broke as it landed in 55 of 112 tries, so it probably also has a faster way to split than this one.", "rev-vdW-DF2": 0.18, "r²SCAN+rVV10": 0.09, "optB88-vdW": 0.17, "RPBE": 0.37}, {"member": "Mo(111)", "note": "On PET-MAD the molecule broke as it landed in 25 of 112 tries, so it probably also has a faster way to split than this one.", "rev-vdW-DF2": 0.07, "r²SCAN+rVV10": 0.04, "optB88-vdW": 0.07, "RPBE": 0.11}, {"member": "Mo(321)", "note": "On the lowest proposed path DFT found no saddle, and its start relaxed straight to the products. Further bonds part past its top. On PET-MAD the molecule broke as it landed in 39 of 112 tries, so it probably also has a faster way to split than this one.", "rev-vdW-DF2": 0.02, "r²SCAN+rVV10": 0.0, "optB88-vdW": 0.02, "RPBE": 0.1}], "agreement": {"margin": 0.05, "all methods but RPBE": {"on_each_member's_sign": {"agree": 1, "disagree": 0, "too_close_to_tell": 2}, "on_each_pair's_order": {"agree": 1, "disagree": 0, "too_close_to_tell": 2}}, "all methods": {"on_each_member's_sign": {"agree": 1, "disagree": 0, "too_close_to_tell": 2}, "on_each_pair's_order": {"agree": 1, "disagree": 0, "too_close_to_tell": 2}}, "r²SCAN+rVV10 against rev-vdW-DF2": {"on_each_member's_sign": {"agree": 1, "disagree": 0, "too_close_to_tell": 2}, "on_each_pair's_order": {"agree": 1, "disagree": 0, "too_close_to_tell": 2}, "mean_difference": -0.0467, "mean_absolute_difference_as_percent_of_the_mean_size": 51.9, "mean_absolute_difference_in_changes_between_members_as_percent_of_their_mean_size": 43.7}, "optB88-vdW against rev-vdW-DF2": {"on_each_member's_sign": {"agree": 2, "disagree": 0, "too_close_to_tell": 1}, "on_each_pair's_order": {"agree": 2, "disagree": 0, "too_close_to_tell": 1}, "mean_difference": -0.00333, "mean_absolute_difference_as_percent_of_the_mean_size": 3.7, "mean_absolute_difference_in_changes_between_members_as_percent_of_their_mean_size": 6.2}, "RPBE against rev-vdW-DF2": {"on_each_member's_sign": {"agree": 2, "disagree": 0, "too_close_to_tell": 1}, "on_each_pair's_order": {"agree": 2, "disagree": 0, "too_close_to_tell": 1}, "mean_difference": 0.103, "mean_absolute_difference_as_percent_of_the_mean_size": 114.8, "mean_absolute_difference_in_changes_between_members_as_percent_of_their_mean_size": 93.8}}}]}